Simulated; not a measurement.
{"formula": "V3Ge", "space_group": "Pm-3n", "property": "relaxed structure and ground state", "method": {"name": "HSEsol", "program": "dft", "in_general": "The crystal is relaxed with density functional theory in a plane-wave PAW code, using HSEsol, a hybrid of PBEsol with a quarter of exact exchange at short range, with spin. DFT starts from a learned potential's guess (PET-MAD or PET-OMat) where that lies near the starting structure, and from the starting structure too where the guess goes far. A few collinear magnetic orders are tried wherever a moment survives, and the relaxation keeps the starting symmetry unless such an order lowers it. All this is at 0 K, for perfectly ordered crystals, without zero-point energy, spin–orbit coupling, a Hubbard U or long-range dispersion forces. Here r²SCAN relaxes each crystal first and searches its magnetic orders. HSEsol then relaxes it again on a coarser k-mesh, and its energy is corrected to the usual mesh by the change that r²SCAN shows between the two. In HSE06, where we tested it, that leaves an error of about 2 meV per atom in an insulator, and up to 20 in a metal. Where both functionals give a crystal no moments and a gap of over 0.15 eV, and r²SCAN shows that the coarser mesh displaces its structure, that is corrected in the same way.", "caveats": ["In a magnetic alloy or element, HSEsol has several states of the d orbitals, and one of lower symmetry may lie below this one. In our tests in HSE06 one did in four of eight such metals, by 0.04 to 0.21 eV per atom. Opposed spins can themselves lower the symmetry and reach such a state, so the difference between the two orders may be off by as much.", "HSEsol keeps HSE06's screening length, which HSE06's authors chose partly by its agreement with 13 solids' measured band gaps."]}, "notes": ["In a magnetic alloy or element, HSEsol has several states of the d orbitals, and one of lower symmetry may lie below this one. In our tests in HSE06 one did in four of eight such metals, by 0.04 to 0.21 eV per atom. Opposed spins can themselves lower the symmetry and reach such a state, so the difference between the two orders may be off by as much.", "HSEsol began from r²SCAN's result, and ran on a coarser k-mesh. Its energy is corrected to the usual mesh by the change that r²SCAN shows between the two, which in a metal leaves it uncertain by 5 to 20 meV per atom."], "structure": {"cell": {"a": 4.699}, "sites": [["V", "6c", 0.25, 0, 0.5], ["Ge", "2a", 0, 0, 0]], "relaxed_in": "HSEsol", "starting_structure": "a measured one from the Crystallography Open Database", "before_relaxation": {"space_group": "Pm-3n", "cell": {"a": 4.775}, "sites": [["V", "6c", 0.25, 0, 0.5], ["Ge", "2a", 0, 0, 0]]}}, "values": {"volume_Å3_per_atom": 12.97, "density_g_per_cm3": 7.22, "formation_energy_eV_per_atom": -0.469, "band_gap_eV": 0.0, "magnetic_order": "ferrimagnetic", "net_spin_moment_μB_per_formula_unit": 1.12, "largest_atomic_spin_moment_μB": 1.29}, "measured": ["Measured at an unlisted temperature: a = 4.775 Å (Soviet Physics - Solid State (New York) 20, 2090, 1978; COD 1538974). The relaxed volume is 4.7% smaller."], "notes_on_the_results": {"notes": ["Relaxed V₃Ge: space group Pm-3n, 8 atoms in the primitive cell, 12.97 Å³ per atom, 7.22 g/cm³", "Neighbours: V has 10 V (2 at 2.35 and 8 at 2.88 Å) and 4 Ge at 2.63 Å. Ge has 12 V at 2.63 Å [icosahedron].", "Formation energy: −0.469 eV per atom, from bcc V (space group Im-3m, ferromagnetic in the lowest state that our search found in HSEsol, unlike the real metal) and Ge (space group Fd-3m).", "Magnetism: ferrimagnetic, with a net moment of 1.12 μB per formula unit (μ₀M = 0.251 T). Spins are opposed in all of the V–V pairs at 2.35 Å. The moments within atomic spheres, whose radii are about 0.4 of each atom's shortest bond and so grow with it, are V 1.29, 0.37 and −1.11 μB. r²SCAN searched the magnetic orders from ten collinear starts, and its best with opposed spins was then relaxed in HSEsol, as were parallel spins. In HSEsol it lies 12.1 meV per V below them, give or take 27 on these k-meshes, which is too little to rank them. In r²SCAN itself, the best order with opposed spins lies 1.1 meV per V above parallel spins.", "This order strains the crystal by up to 0.4%, which is averaged out in the structure above.", "r²SCAN had relaxed the crystal to 13.27 Å³ per atom.", "Band gap (HSEsol): none, so it is a metal."], "on_the_method": {"caveats": ["Its ground state is ferrimagnetic by opposed spins, unequal in size or number, on sites that are all alike in the starting structure."]}}, "run_times": {"this_calculation": ["r²SCAN single point, 17 runs: from 6 s (8 atoms, 500 k-points, light settings) to 53 s (8 atoms, 500 k-points, spin-polarised, light settings) on 4 vCPUs, summing to 5.0 min.", "r²SCAN single point, 5 runs (16 atoms, spin-polarised): from 5 s (250 k-points, light settings) to 24 s (432 k-points) on 16 vCPUs, summing to 74 s.", "r²SCAN relaxation (8 atoms, 500 k-points, spin-polarised, 4 steps): 4 s on 16 vCPUs (AMD EPYC).", "r²SCAN single point (16 atoms, 432 k-points, spin-polarised): 31 s on 16 vCPUs (AMD EPYC).", "HSEsol single point, 4 runs: from 27 s (8 atoms, 108 k-points) to 18 min (16 atoms, 54 k-points, spin-polarised) on 16 vCPUs, summing to 28 min.", "HSEsol relaxation, 3 runs (6 steps): from 2.7 min (8 atoms, 108 k-points) to 23 min (16 atoms, 54 k-points, spin-polarised) on 16 vCPUs, summing to 29 min.", "Together these used 16 vCPU-hours."]}}